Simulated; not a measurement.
{"material": "amorphous Sb₂₁In₂₀Ge₆Se₅₃", "family": "selector and phase-change alloys", "design": {"base": "Se", "second": "Ge", "second_percent": 6, "third": "Sb", "third_percent": 21, "fourth": "In", "fourth_percent": 20}, "nominal_atomic_percent": {"Ge": 6.0, "In": 20.0, "Sb": 21.0, "Se": 53.0}, "method": "One cell of this glass, which learned potentials quenched from the melt and DFT then relaxed. One cell's values scatter about the glass's. The melts were cooled under a load, which was chosen to bring six trial glasses near their measured densities. So fast a quench leaves more disorder than a real glass has, and the composition may really crystallise or unmix. VASP then calculated the cells in r²SCAN+rVV10 at one k-point, without spin. A cell counts as relaxed if no force is over 0.15 eV/Å. A learned potential proposes how the ions follow a strain or a field, and directions in which it slides are pinned. That can leave one cell's modulus a fifth too high. The moduli are Voigt's averages, an upper bound. Neighbours are counted within 0.4 Å of the sum of their covalent radii but not across four-membered rings, and their means are over the atoms. The mean bond length averages each kind of bond's median. The formation energy is from the elements' crystals and molecules, whose runs had their own cutoff and k-meshes, with no correction. The electrons' responses are plain r²SCAN's. The spectrum is of independent electrons on a finer mesh, with the empty bands raised by HSE06's shift. Tauc's line is fitted where α is 100,000 to 400,000 per cm. The index is at 1550 nm, from that spectrum alone. The index leaves out the defects' absorption, below the Tauc gap or under 0.25 eV in r²SCAN. A nearly gapless cell's index can be a fifth from the others'.", "check_against_measurements": {"summary": "Against measurements on chalcogenide films and glasses, this method's mean error, and its root-mean-square error in a change, were: density 3% low and 4% (32 cases, and 1 with no value); Young's modulus 14% low and 20% (32 cases); index 7% high and 11% (18 cases); dielectric constant κ 4% high and 24% (8 cases, and 2 with no value); Tauc gap 22% low and 29% (27 cases). Over amorphous materials of all sorts, they were 1% high and 2% for 50 bond lengths, and 1% high and 13% for 53 coordination numbers. Between like materials the Tauc gap did no better than predicting no change. There were too few cases to judge dielectric constant κ. No formation energy or thermal conductivity was compared.", "properties": {"density": {"bar": "met", "least_change_taken_as_resolved": "10%"}, "Young's modulus": {"bar": "missed, with an error in a change of 20%, against a bar of 13% and 44% for predicting no change", "least_change_taken_as_resolved": "22%"}, "refractive index": {"bar": "missed, with an error in a change of 11%, against a bar of 3.5% and 22% for predicting no change", "least_change_taken_as_resolved": "13%"}, "mean bond length": {"bar": "missed, with an error in a change of 2.7% among films, against a bar of 2% and 22% for predicting no change", "least_change_taken_as_resolved": "4%"}, "mean coordination number": {"bar": "missed, with an error in a change of 13% (15% among films), against a bar of 10% and 69% for predicting no change", "least_change_taken_as_resolved": "17%"}}, "failed": {"Tauc gap, between like materials": "an error in a change of 29%, against a bar of 9% and 24% for predicting no change"}}, "atoms_in_the_cell": {"Ge": 6, "In": 20, "Sb": 20, "Se": 52}, "density_g_per_cm3": 5.527, "youngs_modulus_gpa": 29.921, "mean_coordination": 3.367, "mean_bond_length_angstrom": 2.711, "formation_energy_ev_per_atom": -0.329, "bulk_modulus_gpa": 23.168, "shear_modulus_gpa": 11.644, "failures": [], "structure_from_the_learned_potential": {"cubic_cell_side_angstrom": 13.96, "positions_angstrom": {"Ge": [[6.759, 7.065, 11.458], [7.653, 0.265, 4.847], [13.368, 6.833, 6.0], [9.392, 3.108, 5.948], [1.84, 7.236, 3.375], [0.003, 12.698, 13.656]], "In": [[2.607, 8.413, 7.366], [9.63, 8.933, 2.12], [8.921, 12.581, 1.954], [13.131, 10.454, 6.494], [12.719, 12.944, 3.479], [3.915, 0.783, 10.062], [9.117, 5.512, 0.739], [5.338, 3.432, 0.285], [2.832, 13.81, 1.825], [0.517, 6.93, 13.366], [12.347, 6.279, 2.419], [4.746, 6.836, 1.263], [10.044, 6.124, 9.135], [5.706, 6.441, 8.044], [5.644, 11.379, 1.462], [5.234, 10.417, 9.252], [2.352, 10.018, 0.659], [1.701, 12.396, 8.173], [2.092, 3.718, 1.427], [0.627, 11.126, 11.482]], "Sb": [[5.847, 1.162, 3.122], [0.809, 2.34, 8.141], [5.409, 2.837, 5.553], [9.41, 10.072, 8.274], [13.051, 1.62, 2.42], [13.05, 1.604, 5.848], [8.681, 1.612, 13.48], [11.555, 12.414, 9.451], [8.165, 11.68, 4.633], [2.308, 4.367, 6.71], [5.828, 9.27, 5.299], [9.103, 9.83, 11.195], [9.517, 6.658, 4.988], [10.964, 0.251, 7.327], [12.413, 3.916, 11.762], [8.937, 2.256, 8.42], [10.876, 12.005, 5.509], [7.511, 12.906, 11.102], [11.37, 11.977, 13.421], [3.273, 4.813, 10.847]], "Se": [[6.358, 1.27, 10.81], [0.868, 11.967, 1.918], [2.107, 2.481, 11.004], [2.035, 9.009, 12.248], [10.478, 0.606, 1.074], [4.245, 9.159, 2.356], [10.935, 7.444, 0.43], [2.89, 0.804, 7.543], [4.323, 4.086, 8.431], [6.886, 13.738, 0.536], [0.316, 5.356, 4.115], [13.096, 6.341, 11.255], [10.207, 4.846, 3.064], [11.621, 3.998, 5.898], [7.681, 7.684, 3.458], [4.493, 6.998, 5.708], [4.455, 4.619, 2.607], [0.64, 9.975, 8.701], [1.024, 6.224, 7.967], [1.615, 1.829, 3.345], [8.002, 10.445, 0.668], [11.397, 11.039, 1.929], [10.014, 13.958, 10.929], [11.183, 8.097, 7.946], [0.481, 12.742, 5.747], [11.338, 8.345, 4.185], [13.605, 4.546, 0.661], [6.726, 1.03, 6.982], [0.311, 8.318, 1.668], [4.054, 10.703, 6.849], [2.901, 5.823, 13.625], [3.789, 12.096, 13.775], [4.096, 7.923, 9.54], [13.912, 1.1, 13.902], [7.234, 12.13, 8.62], [7.758, 4.952, 8.731], [3.373, 1.785, 0.05], [7.493, 4.278, 4.929], [7.666, 3.18, 1.378], [9.699, 1.362, 4.364], [13.869, 13.444, 10.081], [4.566, 12.828, 3.629], [7.034, 7.072, 0.035], [0.959, 8.821, 5.202], [9.912, 4.057, 12.628], [11.414, 3.851, 9.265], [9.353, 7.249, 11.449], [6.447, 9.702, 11.542], [5.638, 4.268, 11.777], [12.181, 10.01, 11.87], [7.466, 8.495, 7.24], [3.335, 12.138, 10.33]]}}, "structure_relaxed_by_dft": {"cubic_cell_side_angstrom": 14.072, "positions_angstrom": {"Ge": [[6.957, 7.133, 11.381], [7.692, 0.524, 4.852], [13.64, 7.059, 5.973], [9.161, 3.416, 6.366], [1.89, 7.195, 3.262], [0.084, 12.698, 13.693]], "In": [[2.811, 8.475, 7.301], [9.519, 9.002, 2.149], [9.045, 12.699, 2.0], [13.109, 10.185, 6.577], [12.746, 12.92, 3.537], [3.933, 0.706, 10.293], [9.186, 5.559, 0.688], [5.346, 3.507, 0.2], [2.846, 13.898, 1.778], [0.519, 7.065, 13.445], [12.334, 6.574, 2.503], [4.823, 6.893, 1.205], [10.405, 6.02, 9.073], [5.936, 6.209, 7.789], [5.654, 11.465, 1.486], [5.327, 10.445, 9.293], [2.372, 10.179, 0.589], [2.099, 12.226, 8.047], [2.129, 3.711, 1.379], [0.578, 11.049, 11.335]], "Sb": [[5.89, 1.237, 2.973], [0.823, 2.17, 8.401], [5.286, 2.804, 5.51], [9.532, 10.131, 8.347], [13.203, 1.51, 2.437], [13.51, 1.187, 5.972], [8.767, 1.632, 13.685], [11.498, 12.69, 9.414], [8.24, 12.026, 4.656], [2.252, 4.233, 6.813], [6.145, 9.11, 5.106], [9.213, 9.907, 11.3], [9.459, 6.626, 4.965], [11.008, 0.419, 7.234], [12.683, 3.834, 12.325], [9.051, 2.518, 8.913], [10.889, 12.122, 5.671], [7.565, 12.99, 11.154], [11.517, 12.029, 13.492], [3.301, 4.891, 10.852]], "Se": [[6.39, 1.241, 10.972], [0.887, 12.015, 1.929], [2.185, 2.534, 11.144], [2.085, 9.043, 12.34], [10.568, 0.652, 1.193], [4.198, 9.218, 2.299], [10.927, 7.564, 0.446], [2.943, 0.741, 7.753], [4.348, 4.045, 8.431], [7.007, 13.859, 0.57], [0.139, 5.451, 4.105], [13.248, 6.175, 11.393], [10.272, 4.936, 3.057], [11.034, 4.974, 6.434], [7.4, 7.654, 3.224], [4.542, 7.079, 5.591], [4.521, 4.64, 2.553], [0.844, 9.983, 8.769], [1.08, 6.277, 7.911], [1.664, 1.819, 3.328], [8.038, 10.609, 0.665], [11.449, 11.095, 1.901], [9.981, 0.114, 11.011], [11.409, 8.295, 8.212], [0.56, 12.92, 5.722], [11.202, 8.494, 4.27], [13.648, 4.598, 0.725], [6.608, 1.071, 6.933], [0.262, 8.392, 1.663], [4.148, 10.847, 6.89], [2.857, 5.828, 13.746], [3.868, 12.227, 13.837], [4.367, 7.803, 9.386], [0.014, 1.001, 14.056], [7.304, 12.239, 8.674], [7.921, 5.018, 9.279], [3.418, 1.781, 0.0], [7.196, 4.669, 5.536], [7.676, 3.288, 1.372], [9.654, 1.881, 4.574], [13.841, 13.413, 10.18], [4.653, 12.969, 3.593], [7.099, 7.105, 13.959], [1.214, 8.908, 5.073], [10.084, 4.067, 12.783], [11.451, 3.569, 9.536], [9.525, 7.373, 11.466], [6.528, 9.742, 11.605], [5.636, 4.349, 11.816], [12.286, 9.98, 12.073], [7.615, 8.446, 7.232], [3.374, 12.178, 10.462]]}}, "run_times": ["melt and quench on a learned NEP in LAMMPS, and an anneal on PET-MAD-S 1.6, 6 runs (98 to 102 atoms): 743 to 988 s each on 4 vCPUs (Intel Xeon).", "r²SCAN+rVV10 relaxation in VASP, 5 runs (98 to 102 atoms): 397 to 2,450 s each on 16 vCPUs (AMD EPYC, Intel Xeon).", "r²SCAN response to a field in VASP, 4 runs (98 to 102 atoms): 962 to 3,981 s each on 16 vCPUs (AMD EPYC, Intel Xeon).", "r²SCAN+rVV10 force constants in VASP, 4 runs (98 to 102 atoms): 491 to 713 s each on 16 vCPUs (AMD EPYC, Intel Xeon).", "r²SCAN+rVV10 elastic constants in VASP, 5 runs (98 to 102 atoms): 1,035 to 1,447 s each on 16 vCPUs (AMD EPYC, Intel Xeon).", "HSE06 levels in VASP, 4 runs (98 to 102 atoms): 210 to 265 s each on 16 vCPUs (AMD EPYC).", "r²SCAN optical spectrum in VASP, 4 runs (98 to 102 atoms): 496 to 559 s each on 16 vCPUs (AMD EPYC)."]}